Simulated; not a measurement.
{"fragment": "EtCpH", "formula": "C7H10", "abbreviations": {"EtCpH": "1-ethylcyclopentadiene, C7H10"}, "face": "Rh(111)", "about": "Part of a network of reactions for the thermal atomic layer deposition of Rh on itself. The slab was cut from the crystal at rev-vdW-DF2's lattice (a = 3.811 Å), and is 6.6 Å thick, with its lowest 50% of atoms held. In rev-vdW-DF2's tests of this slab with Cl, CO and an adatom, a finer k-mesh than the energies' moved an energy of adsorption by up to 0.01 eV (0.6%), a wider cell (where the site was the same) by 0.04 eV (2.1%), and more held layers by 0.06 eV (3.0%), where the percentages are of those energies' mean size. The clean slab has no moment in rev-vdW-DF2, but r²SCAN+rVV10 has a magnetic state that is 3 meV an atom lower, which isn't used.", "method": "Plane-wave PAW DFT. rev-vdW-DF2 made the structures and vibrations, from starts that learned potentials proposed, and r²SCAN+rVV10, optB88-vdW and RPBE are single points on those structures. optB88-vdW is close kin to rev-vdW-DF2, so their agreement shows little, and RPBE has no dispersion, so it binds large fragments too weakly. A star marks what is adsorbed. Each fragment is alone in its cell on a clean face, where a film that grows is crowded and rough. Energies are electronic, with no zero-point energy unless they say so. The slab is Rh64, with its lowest 32 atoms held, in a cell of 1.01 nm² by 25 Å, with a dipole correction. Its k-mesh is 2×2 shifted for structures and 3×3 shifted for energies, which are extrapolated from a Gaussian smearing of 0.2 eV. Each energy had a search for lower electronic states. rev-vdW-DF2's also tested for a magnet, and the other methods have spin only where it found one. Free molecules and solids were relaxed in rev-vdW-DF2 too, in cells and meshes of their own, and each method has one cutoff for them and the slab. Atoms count as bonded within 1.22 times the sum of their covalent radii plus 0.1 Å, and hollows of different stacking aren't told apart. Wavenumbers are with the slab held still, so by the reduced mass the stretch of a bond to one of its atoms is too low, by up to about half where that atom is much the lighter.", "search": "The learned potential PET-MAD relaxed 112 starts, which were made by docking it at random sites. It then tried 96 changes to the lowest. Another learned potential relaxed 144 more starts. DFT relaxed 5 of the proposed structures.", "known_errors": ["Against 9 binding energies of H, O and small molecules on Ru, Rh and Ir, derived from measurements, the mean absolute error was 0.33 eV (29% of the mean size) in rev-vdW-DF2, 0.49 (43%) in r²SCAN+rVV10, 0.33 (29%) in optB88-vdW and 0.29 (25%) in RPBE. In rev-vdW-DF2, all of them were too strong. RPBE's error is mostly that of NH₃ and two alkanes, which it binds too weakly or not at all. In rev-vdW-DF2, 7 differences between them of over 0.2 eV (0.61 on average) were 25% off, and 100% had the right sign. So rev-vdW-DF2 missed our pass mark (0.2 eV and 25%, with differences under 50% off and 85% right in sign). Trends between faces are barely tested. No measured case had a halogen, a precursor or a large ligand, or was on Mo or a compound.", "A random 75 early fragments were searched again, about three times as hard and from another seed. In rev-vdW-DF2 that found a state over 0.1 eV lower (3% of a mean formation energy) in 6 of them, by at most 0.8 eV. The larger ones among them had had about 50 to 65 starts on PET-MAD, where later ones have 112."], "first_starts_that_became_something_else_on_PET-MAD": {"cyclo[C(CH2CH3)CCHCHCH2]* + H*": 2, "cyclo[C(CH2CH3)CH2CHCCH]* + H*": 1}, "adsorption_energy_eV": {"reaction": "EtCpH(g) → EtCpH*", "rev-vdW-DF2": -2.43, "r²SCAN+rVV10": -2.85, "optB88-vdW": -2.36, "RPBE": -0.5, "range": "2.35 eV, 115% of their mean size (0.49 eV without RPBE)", "signs": "agree"}, "formation_energy_eV": {"reaction": "7 CH4(g) → EtCpH* + 9 H2(g)", "rev-vdW-DF2": 4.68, "r²SCAN+rVV10": 5.17, "optB88-vdW": 4.72, "RPBE": 7.44, "range": "2.76 eV, 50% of their mean size (0.49 eV without RPBE)", "signs": "agree"}, "desorption": {"about": "Whole, by detailed balance with an ideal gas, assuming that every collision sticks with no barrier, on 15 sites a nm². It may react sooner. The adsorbate's atoms vibrate harmonically on a rigid slab, with imaginary modes and those under 50 cm⁻¹ raised to that, which understates the entropy of what is loosely bound.", "°C": [200, 300, 400], "rev-vdW-DF2_zero_point_change_on_adsorbing_eV": -0.04, "free_energy_of_adsorption_at_10_Pa_eV": {"rev-vdW-DF2": [-1.02, -0.72, -0.43], "r²SCAN+rVV10": [-1.44, -1.14, -0.85], "optB88-vdW": [-0.95, -0.65, -0.35]}, "log10_rate_constant_per_s": {"rev-vdW-DF2": [-7.0, -2.5, 0.7], "r²SCAN+rVV10": [-11.5, -6.2, -2.5], "optB88-vdW": [-6.2, -1.8, 1.2], "range": [5.3, 4.4, 3.7]}, "unbound_at_this_structure_or_too_weakly_bound_for_a_rate_in": ["RPBE"]}, "in_rev-vdW-DF2": {"bonded": "C to 1 Rh (×4)", "bonds_to_the_slab_Å": {"C8–Rh(s)": [2.18], "C9–Rh(s)": [2.23], "C11–Rh(s)": [2.13], "C13–Rh(s)": [2.11]}, "own_bonds_Å": {"C1–C5": 1.52, "C5–C8": 1.51, "C8–C9": 1.43, "C9–C11": 1.47, "C11–C13": 1.49, "C8–C15": 1.52, "C13–C15": 1.53}, "bader_charge_e": -0.11, "bader_charges_e": {"C1": 0.02, "C5": 0.05, "C8": -0.06, "C9": -0.1, "C11": -0.09, "C13": -0.09, "C15": 0.03}, "work_function_eV": {"clean": 5.43, "with_it": 4.33}, "d_band_centre_of_the_bonded_atoms_when_clean_eV": -1.77, "largest_move_of_a_slab_atom_Å": 0.2, "wavenumbers_cm-1": "72 96 109 129 161 227 232 255 328 403 413 462 560 579 711 726 768 801 864 879 898 929 953 959 1004 1022 1034 1082 1109 1172 1209 1217 1254 1267 1318 1350 1363 1387 1400 1408 1429 2737 2773 2788 2820 2899 2966 2989 3014 3016 3035", "poses_and_their_eV_above_it_on_the_structures_mesh": [["C to 1 Rh (×4)", 0.0], ["C to 1 Rh (×4); H to 1 Rh", 0.06], ["C to 1 Rh (×4); H to 1 Rh", 0.08]], "structure_Å": "C1 0.00 0.00 3.21; H2 -0.64 -0.53 3.93; H3 0.20 1.01 3.60; H4 -0.59 0.12 2.28; C5 1.30 -0.75 2.97; H6 1.99 -0.12 2.35; H7 1.84 -0.88 3.92; C8 1.17 -2.12 2.34; C9 -0.06 -2.83 2.16; H10 -1.05 -2.42 2.40; C11 0.17 -4.28 2.08; H12 -0.50 -4.97 2.60; C13 1.65 -4.47 2.13; H14 2.01 -5.39 2.60; C15 2.23 -3.16 2.65; H16 3.24 -2.90 2.26; H17 2.35 -3.21 3.76; Rh(s) 0.79 -2.20 0.19; Rh(s) -0.53 -4.61 0.09; Rh(s) 2.15 -4.61 0.08"}, "run_times": ["a search for a fragment's poses with the learned potential PET-MAD (81 atoms): 553 s on 16 vCPUs (Intel Xeon).", "relaxations with a learned potential, and not DFT (81 atoms): 19 s on one shared H100.", "rev-vdW-DF2 relaxation of a slab, 6 runs (64 to 81 atoms): 27 to 299 s each on 16 vCPUs (AMD EPYC, Intel Xeon).", "rev-vdW-DF2 single point on a slab, with a search for lower electronic states, 3 runs (64 to 81 atoms): 18 to 390 s each on 16 vCPUs (AMD EPYC).", "r²SCAN+rVV10 single point on a slab, with a search for lower electronic states, 2 runs (64 to 81 atoms): 101 to 178 s each on 16 vCPUs (AMD EPYC).", "optB88-vdW single point on a slab, with a search for lower electronic states, 2 runs (64 to 81 atoms): 40 to 88 s each on 16 vCPUs (AMD EPYC, Intel Xeon).", "RPBE single point on a slab, with a search for lower electronic states, 2 runs (64 to 81 atoms): 29 to 43 s each on 16 vCPUs (AMD EPYC).", "rev-vdW-DF2 force constants of an adsorbate by finite differences in the DFT code, 3 runs (81 atoms): 1,264 to 3,241 s each on 16 vCPUs (Intel Xeon)."]}